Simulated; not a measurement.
{"material": "P-62m Yb₃Si₅(10-10) on Fm-3m YSe(100)", "family": "joints between two conductors", "design": {"substrate": "YSe", "film": "Yb3Si5", "fit": 1}, "method": "One abrupt interface between two stoichiometric slabs in vacuum, at 0 K, with the film strained to the substrate. Indices are on the axes of each space group's standard setting. Each crystal was relaxed beforehand in r²SCAN+rVV10 in VASP. The learned potential PET-MAD ranked its faces and endings, and with D3 chose the arrangement, and but for magnetic metals and some other magnets set the film's thinning and inner displacements and each slab's far face, which DFT holds as they are. r²SCAN+rVV10 in our DFT code (PAW, 480 eV, dipole correction) relaxed up to 6 Å on each side of the interface, and the same atoms of each slab alone, for up to three pairs of endings. The values are those of the pair with the highest work of separation less the cost of its two cuts, which is the potential's less what the bare slabs gain in DFT.", "check_against_measurements": {"summary": "The works were compared with published values for 30 pairs. The 6 pairs of solid elements, whose values rest on estimated surface energies, were 0.27 J/m² off (root mean square), but the 24 of a metal on a carbide, nitride or boride, mostly measured as liquid drops and then raised by 28% (the median by which the solid metals' calculated surface energies exceed their liquids' measured surface tensions), were 1.3 J/m² too high on average, and their differences hardly beat predicting none (1.15 against 1.26 J/m²). The work functions of 41 faces, nearly all of elements, were 0.31 eV off, and 0.11 eV too low on average. Works between other compounds, and the distance, are unchecked. About a fifth of the library was added after this comparison: most of its magnets, ordered alloys and semimetals, every crystal of over 24 atoms, and those with Pr, Nd or a noble gas.", "properties": {"work of separation": {"bar": "missed, with an error in a change of 1.18 J/m², against a bar of 0.45 and 1.44 for predicting no change", "least_change_taken_as_resolved": "1.45 J/m²"}, "contact potential": {"bar": "missed, with an error in a change of 0.41 eV, against a bar of 0.30 and 0.82 for predicting no change", "least_change_taken_as_resolved": "0.45 eV"}}}, "warnings": ["Nothing tests how far the two crystals would react in time, or whether this interface could be grown. Other faces, endings or oxygen contents can give very different values."], "substrate": {"formula": "YSe", "space_group": "Fm-3m", "lattice_lengths_A": [5.742, 5.742, 5.742], "face": "(100)", "cells_in_the_ending": 1, "outer_planes_before_relaxing": "YSe, YSe at 2.9 Å", "on_the_relaxed_bare_face": "each element's outermost atom lies at a depth of 0.0 Å for Se and 0.5 Å for Y", "bare_work_function_eV": 2.74}, "film": {"formula": "Yb3Si5", "space_group": "P-62m", "lattice_lengths_A": [6.852, 6.852, 4.198], "face": "(10-10)", "cells_in_the_ending": 1, "outer_planes_before_relaxing": "YbSi₂, YbSi₂ at 2.1 Å", "on_the_relaxed_bare_face": "each element's outermost atom lies at a depth of 0.0 Å for Si and 0.1 Å for Yb", "note": "The lattice lengths are the unstrained crystal's, and the bare levels the strained film's.", "bare_work_function_eV": 4.19}, "fit": "3 cells of Yb₃Si₅(10-10) on 5 of YSe(100), with [0001] along [011], in 82.4 Å² and 98 atoms; the film is strained by −1.2% and −3.3% in the plane and +1.4% along its normal", "values": {"work_of_separation_J_per_m2": 1.47, "shortest_distance_across_A": 2.79, "contact_potential_eV": 1.45}, "standard_errors": {"work_of_separation_J_per_m2": 0.03, "contact_potential_eV": 0.37, "shortest_distance_across_A": 0.01}, "definitions": {"work_of_separation_J_per_m2": "The energy to part the interface into two relaxed slabs, with the film still strained.", "shortest_distance_across_A": "The shortest distance between an atom of the substrate and one of the film.", "contact_potential_eV": "The film's work function less the substrate's, on the bare faces that join.", "standard_errors": "Rough allowances for tied endings, a field in a slab, charge in r²SCAN's bands or a semimetal's gap on the k-mesh. They aren't statistical, and leave out the method's own error."}, "search": ["the learned potential PET-MAD, with D3's dispersion, relaxed 32 placings of 2 pairs of endings, and has a work of separation of 1.23 J/m² for this one", "YSe ends, before relaxing and in one cell of its face, in YSe, YSe at 2.9 Å", "Yb₃Si₅ ends, before relaxing and in one cell of its face, in YbSi₂, YbSi₂ at 2.1 Å", "the potential has no spin, and was given Ca in place of Yb"], "other_endings": ["in the same DFT with Yb₃Si₅ ending in YbSi, YbSi₂ at 2.0 Å, which ranks 0.02 J/m² behind: contact potential +0.72 eV and work of separation 1.42 J/m², with a bare work function of 3.46 eV for Yb₃Si₅ and Si–Y nearest across (its joined cell's furthest atom, of Y, moved 1.90 Å; less sure, for a rearranged joined cell and the start of a reaction or of mixing)", "another pair of endings ties with the first, in this ranking or in the potential's alone, so its values could have come first"], "bonding": "shortest distance across 2.79 Å (Si–Y, the film's atom first); contacts within 1.17 times their covalent radii and 0.7 Å of both atoms' shortest: Si–Y 7.3 per nm² at 2.79–3.05 Å, Yb–Se 3.6 per nm² at 2.96–3.28 Å", "structure": {"cell_A": [[4.06, 0.0, 0.0], [0.0, 20.299, 0.0], [0.0, 0.0, 38.4]], "symbols": "Y Se Y Se Y Se Y Se Y Se Y Se Y Se Y Se Y Se Y Se Y Se Y Se Y Se Y Se Y Se Y Se Y Se Y Se Y Se Y Se Y Se Y Se Y Se Y Se Y Se Yb Si Si Si Yb Yb Si Si Yb Si Si Si Yb Yb Si Si Yb Si Si Si Yb Yb Si Si Yb Si Si Si Yb Yb Si Si Yb Si Si Si Yb Yb Si Si Yb Si Si Si Yb Yb Si Si", "substrate_atoms": 50, "positions_from_the_learned_potential_A": [[4.06, 20.3, 7.17], [2.03, 2.03, 6.77], [2.03, 2.02, 9.74], [4.06, 20.29, 9.89], [0.0, 0.0, 12.68], [2.03, 2.03, 12.68], [2.03, 2.04, 15.49], [4.06, 20.3, 15.57], [4.06, 0.0, 18.49], [2.03, 1.95, 18.31], [4.06, 4.06, 7.17], [2.03, 6.09, 6.77], [2.03, 6.08, 9.74], [4.06, 4.06, 9.89], [0.0, 4.06, 12.68], [2.03, 6.09, 12.68], [2.03, 6.08, 15.54], [4.06, 4.07, 15.58], [4.06, 3.9, 18.47], [2.03, 6.03, 18.44], [4.06, 8.12, 7.17], [2.03, 10.15, 6.77], [2.03, 10.14, 9.74], [4.06, 8.12, 9.89], [4.06, 8.12, 12.68], [2.03, 10.15, 12.68], [2.03, 10.18, 15.53], [4.06, 8.13, 15.7], [0.0, 8.14, 18.96], [2.03, 10.23, 18.43], [4.06, 12.18, 7.17], [2.03, 14.21, 6.77], [2.03, 14.2, 9.74], [4.06, 12.18, 9.89], [0.0, 12.18, 12.68], [2.03, 14.21, 12.68], [2.03, 14.22, 15.5], [4.06, 12.19, 15.6], [0.0, 12.34, 18.51], [2.03, 14.29, 18.33], [4.06, 16.24, 7.17], [2.03, 18.27, 6.77], [2.03, 18.26, 9.74], [4.06, 16.23, 9.89], [0.0, 16.24, 12.68], [2.03, 18.27, 12.68], [2.03, 18.28, 15.5], [4.06, 16.26, 15.56], [0.0, 16.26, 18.47], [2.03, 18.28, 18.37], [2.03, 8.13, 31.48], [4.06, 10.31, 31.63], [4.06, 7.05, 29.51], [0.0, 9.37, 29.54], [2.03, 11.58, 29.62], [2.03, 8.18, 27.43], [0.0, 5.9, 27.46], [0.0, 10.37, 27.43], [2.03, 11.52, 25.5], [0.0, 7.12, 25.49], [0.0, 10.35, 23.6], [0.0, 12.66, 23.44], [2.03, 8.18, 23.55], [2.03, 11.44, 21.48], [0.0, 9.34, 21.54], [4.06, 7.06, 21.57], [2.03, 1.36, 31.48], [4.06, 3.54, 31.63], [4.06, 0.28, 29.51], [0.0, 2.6, 29.54], [2.03, 4.81, 29.62], [2.03, 1.41, 27.43], [0.0, 19.44, 27.46], [0.0, 3.6, 27.43], [2.03, 4.68, 25.47], [0.0, 0.33, 25.42], [0.0, 3.58, 23.43], [4.06, 5.87, 23.52], [2.03, 1.43, 23.41], [2.03, 4.92, 21.42], [4.06, 2.7, 21.25], [4.06, 0.35, 21.35], [2.03, 14.9, 31.48], [4.06, 17.07, 31.63], [4.06, 13.81, 29.51], [0.0, 16.13, 29.54], [2.03, 18.34, 29.62], [2.03, 14.95, 27.43], [0.0, 12.67, 27.46], [0.0, 17.13, 27.43], [2.03, 18.22, 25.42], [0.0, 13.9, 25.44], [0.0, 17.1, 23.4], [4.06, 19.43, 23.37], [2.03, 14.92, 23.4], [2.03, 18.31, 21.32], [0.0, 16.03, 21.31], [4.06, 13.69, 21.32]], "relaxed_positions_A": [[4.06, 20.3, 7.17], [2.03, 2.03, 6.77], [2.03, 2.02, 9.74], [4.06, 20.29, 9.89], [0.0, 0.0, 12.68], [2.03, 2.03, 12.68], [2.03, 2.05, 15.53], [4.06, 20.3, 15.55], [4.06, -0.01, 18.47], [2.03, 1.96, 18.35], [4.06, 4.06, 7.17], [2.03, 6.09, 6.77], [2.03, 6.08, 9.74], [4.06, 4.06, 9.89], [0.0, 4.06, 12.68], [2.03, 6.09, 12.68], [2.03, 6.07, 15.57], [4.06, 4.07, 15.59], [4.06, 3.91, 18.51], [2.03, 6.02, 18.48], [4.06, 8.12, 7.17], [2.03, 10.15, 6.77], [2.03, 10.14, 9.74], [4.06, 8.12, 9.89], [4.06, 8.12, 12.68], [2.03, 10.15, 12.68], [2.03, 10.17, 15.57], [4.06, 8.12, 15.71], [0.0, 8.15, 18.94], [2.03, 10.24, 18.49], [4.06, 12.18, 7.17], [2.03, 14.21, 6.77], [2.03, 14.2, 9.74], [4.06, 12.18, 9.89], [0.0, 12.18, 12.68], [2.03, 14.21, 12.68], [2.03, 14.19, 15.52], [4.06, 12.17, 15.59], [0.0, 12.33, 18.53], [2.03, 14.28, 18.33], [4.06, 16.24, 7.17], [2.03, 18.27, 6.77], [2.03, 18.26, 9.74], [4.06, 16.23, 9.89], [0.0, 16.24, 12.68], [2.03, 18.27, 12.68], [2.03, 18.27, 15.56], [4.06, 16.24, 15.57], [0.0, 16.23, 18.51], [2.03, 18.26, 18.45], [2.03, 8.19, 31.28], [4.06, 10.36, 31.43], [4.06, 7.1, 29.31], [0.0, 9.42, 29.34], [2.03, 11.63, 29.42], [2.03, 8.23, 27.23], [0.0, 5.96, 27.26], [0.0, 10.42, 27.22], [2.03, 11.64, 25.39], [0.0, 7.29, 25.34], [0.0, 10.25, 23.71], [0.0, 12.61, 23.4], [2.03, 8.1, 23.36], [2.03, 11.4, 21.56], [0.0, 9.32, 21.55], [4.06, 6.99, 21.48], [2.03, 1.42, 31.28], [4.06, 3.59, 31.43], [4.06, 0.33, 29.31], [0.0, 2.65, 29.34], [2.03, 4.86, 29.42], [2.03, 1.47, 27.23], [0.0, 19.49, 27.26], [0.0, 3.66, 27.22], [2.03, 4.83, 25.38], [0.0, 0.49, 25.27], [0.0, 3.5, 23.57], [4.06, 5.84, 23.47], [2.03, 1.37, 23.24], [2.03, 4.85, 21.53], [4.06, 2.7, 21.31], [4.06, 0.3, 21.31], [2.03, 14.95, 31.28], [4.06, 17.13, 31.43], [4.06, 13.87, 29.31], [0.0, 16.19, 29.34], [2.03, 18.4, 29.42], [2.03, 15.0, 27.23], [0.0, 12.72, 27.26], [0.0, 17.19, 27.22], [2.03, 18.37, 25.32], [0.0, 14.05, 25.28], [0.0, 17.02, 23.5], [4.06, 19.41, 23.33], [2.03, 14.83, 23.23], [2.03, 18.27, 21.4], [0.0, 16.03, 21.35], [4.06, 13.62, 21.26]], "largest_force_eV_per_A": 0.028}, "run_times": ["structure search with the learned potential PET-MAD and D3 (98 atoms): 139 s on 16 vCPUs (Intel Xeon).", "r²SCAN+rVV10 relaxation of a slab in our DFT code, 6 runs (48 to 98 atoms): 374 to 4,731 s each on 16 vCPUs (Intel Xeon).", "r²SCAN+rVV10 single point of a slab in our DFT code, 4 runs (48 to 98 atoms): 304 to 2,662 s each on 16 vCPUs (Intel Xeon).", "r²SCAN+rVV10 relaxation of a slab in our DFT code (50 atoms): 116 s on 16 vCPUs (Intel Xeon).", "r²SCAN+rVV10 single point of a slab in our DFT code (50 atoms): 53 s on 16 vCPUs (Intel Xeon)."]}